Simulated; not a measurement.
{"formula": "Ta3Fe5B2", "space_group": "P4/mbm", "property": "plasma frequency and Fermi velocity", "method": {"name": "r²SCAN", "program": "The DFT code and BoltzTraP2 26.3.1", "known_error": "In our tests on 28 metals, its plasma frequencies missed the measured ones by 13% in the median and were mostly too high, most of all in the magnets Fe and FeSn, at 1.7 and 2.6 times the measured."}, "notes": ["BoltzTraP2 interpolated the bands from 930 irreducible k-points. The sums over the Fermi surface are at 300 K, without spin–orbit coupling. The plasma frequency is Drude's, unscreened. All electrons are taken to have one mean free path λ, which isn't calculated. Correlations that make electrons heavier are left out.", "These are the figures of the magnetic order that is given, and can change much with that order.", "The remaining notes are on the crystal's structure and ground state.", "r²SCAN puts the magnetic metals Cr, Fe and Co too low in energy beside many of their compounds, so one that has been made can seem unstable, most of all where that element is among its competing phases.", "r²SCAN can give a metal moments that are too large, or that the real one lacks, and can choose the wrong order."], "caution": "The crystal's structure or ground state is in some doubt; see the notes after the results.", "values": {"plasma_frequency_eV": 2.54, "rms_fermi_velocity_1e5_m_per_s": 3.04, "resistivity_times_mean_free_path_1e-16_ohm_m2": 26.1, "lowest_plasma_frequency_eV": 1.28, "highest_plasma_frequency_eV": 4.02, "resistivity_times_mean_free_path_along_best_axis_1e-16_ohm_m2": 11.7, "resistivity_times_mean_free_path_along_worst_axis_1e-16_ohm_m2": 68.6, "spin_polarisation_of_current_percent": 18}, "structure": {"cell": {"a": 8.687, "c": 3.005}, "sites": [["Ta", "2a", 0, 0, 0], ["Ta", "4g", 0.1753, 0.6753, 0], ["Fe", "2c", 0, 0.5, 0.5], ["Fe", "8j", 0.0697, 0.222, 0.5], ["B", "4g", 0.3814, 0.8814, 0]], "relaxed_in": "r²SCAN", "starting_structure": "a calculated one from the Alexandria database"}, "ground_state": {"method": "r²SCAN", "program": "dft", "energy_above_hull_meV_per_atom": 120, "magnetic_order": "ferrimagnetic", "kind_of_order_is_decided_in_this_method": false}, "notes_on_the_results": {"notes": ["The plasma frequency is 1.28 eV in the ab plane and 4.02 along c, with a root mean square of 2.54.", "The resistivity times λ is 68.6 × 10⁻¹⁶ Ω m² in the ab plane and 11.7 along c, with a harmonic mean of 26.1.", "The mean plasma frequency is 1.96 eV for the majority spin and 1.63 eV for the minority spin, which add in squares. In these sums the two spins have 0.17 and 0.14 states per eV and atom, with root-mean-square velocities of 3.13 and 2.92 × 10⁵ m/s. With one relaxation time, the current's spin polarisation is 18%, in favour of the majority spin.", "The remaining notes are on the crystal's structure and ground state.", "The magnetic order is undecided, since the lowest states are too close to rank with confidence."]}, "run_times": {"this_property": ["r²SCAN single point with band energies, 9 runs (20 atoms, 400 k-points, spin-polarised): from 21 s (bands at 55 k-points) to 2.4 min (bands at 336 k-points) on 16 vCPUs, summing to 10 min.", "BoltzTraP2, band interpolation and Boltzmann transport, 4 runs (20 atoms, 17 bands): from 6 s (55 irreducible k-points) to 13 s (930 irreducible k-points) on 4 vCPUs, summing to 32 s.", "Together these used 2.8 vCPU-hours."]}}